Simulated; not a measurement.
{"formula": "Rh4Zn3Ge", "space_group": "I4/mmm", "property": "relaxed structure and formation energy", "method": {"name": "r²SCAN", "program": "dft", "known_error": "On alloys and other crystals with few anions or none in our tests, it missed measured formation enthalpies by 0.05 eV per atom and volumes by 1.5% on average. Its competing phases and elements may have used any of our builds. Put on one zero, their energies agreed within 0.13 meV per atom in nine of ten, but about one magnetic run in fifty ended in another state."}, "notes": ["A learned potential took the relaxation's first steps, and DFT finished it. No distortion of lower symmetry was looked for, except any that an order of spins or orbitals brings, so the crystal may be unstable against one.", "The hull is built from a list of measured and predicted phases of these elements, in the same method. Most of those were relaxed by a learned potential and then loosely by DFT, which in a few left the potential's cell as it was.", "In our tests the cohesive energies of 22 transition metals missed by 0.4 eV per atom on average, and a compound carries its elements' errors in proportion.", "The states at the Fermi level are averaged over about 0.1 eV.", "A label such as Zn1 counts that element's sites, in the structure's order.", "The formation energy is relative to fcc Rh, hcp Zn and diamond Ge."], "structure": {"cell": {"a": 4.222, "c": 11.953}, "sites": [["Rh", "8g", 0, 0.5, 0.1219], ["Zn", "2a", 0, 0, 0], ["Zn", "4e", 0, 0, 0.2467], ["Ge", "2b", 0, 0, 0.5]], "relaxed_in": "r²SCAN", "before_relaxation": {"source": "a calculated one from the Alexandria database", "space_group": "I4/mmm", "cell": {"a": 4.271, "c": 12.096}, "sites": [["Rh", "8g", 0, 0.5, 0.1218], ["Zn", "2a", 0, 0, 0], ["Zn", "4e", 0, 0, 0.2467], ["Ge", "2b", 0, 0, 0.5]]}}, "values": {"formation_energy_eV_per_atom": -0.554, "energy_above_hull_meV_per_atom": 8, "cohesive_energy_eV_per_atom": 4.31, "band_gap_eV": 0.0, "states_at_fermi_level_per_eV_per_atom": 0.28, "unenhanced_sommerfeld_coefficient_mJ_per_K2_per_mol_of_atoms": 0.66, "density_g_per_cm3": 10.6, "volume_Å3_per_atom": 13.32, "magnetic_order": "none", "dimensions_of_bonding": 3, "is_polar": false, "nearest_neighbours_Å": {"Rh–Ge": 2.56, "Rh–Zn": 2.56}, "neighbours": {"Rh": "6 Zn (2 at 2.56, 2 at 2.59 and 2 at 2.63 Å), 2 Ge at 2.56 Å and 6 Rh (1 at 2.91, 4 at 2.99 and 1 at 3.06 Å)", "Zn1": "8 Rh at 2.56 Å, 2 Zn at 2.95 Å and 4 Ge at 2.99 Å", "Zn2": "8 Rh (4 at 2.59 and 4 at 2.63 Å), 5 Zn (1 at 2.95 and 4 at 2.99 Å) and 1 Ge at 3.03 Å", "Ge": "8 Rh at 2.56 Å and 6 Zn (4 at 2.99 and 2 at 3.03 Å)"}, "lowest_mixture_of_other_formulas": [{"formula": "Rh6Zn5Ge", "space_group": "Cmmm", "share_of_atoms": 0.5, "formation_energy_eV_per_atom": -0.528, "structure_is_from": "Alexandria"}, {"formula": "Rh3Zn2Ge", "space_group": "P-3m1", "share_of_atoms": 0.5, "formation_energy_eV_per_atom": -0.575, "structure_is_by_analogy": true}], "energy_above_that_mixture_meV_per_atom": -2}, "notes_on_the_results": {"notes": ["The crystal lies 8 meV per atom above another structure of this formula, one built by analogy with a form of Rh₄Zn₃In, in space group R-3m. That structure has a formation energy of −0.561 eV per atom and 13.3 Å³ per atom, and is listed with 8 atoms in its primitive cell. On its own mesh of k-points, that structure's gap is zero in r²SCAN.", "No lower state came from starting with parallel spins.", "Its electrons could fill whole bands, but these overlap the next by at least 1.99 eV."]}, "run_times": {"relaxation_and_ground_state": ["The learned potential PET-MAD, first guess at the structure, which DFT may not use (8 atoms): 11 s on 4 vCPUs (AMD EPYC).", "r²SCAN single point, 5 runs (8 atoms): from 8 s (288 k-points, light settings) to 15 s (864 k-points) on 4 vCPUs (Intel Xeon), summing to 61 s.", "r²SCAN relaxation (8 atoms, 400 k-points, 5 steps): 16 s on 4 vCPUs (Intel Xeon).", "r²SCAN single point with band energies (8 atoms, 400 k-points, bands at 184 k-points): 24 s on 4 vCPUs (Intel Xeon).", "Together these used 7.5 vCPU-minutes."]}}